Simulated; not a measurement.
{"formula": "ZnRh2Te4", "space_group": "Fd-3m", "property": "effective masses", "method": {"name": "r²SCAN+rVV10 without spin–orbit coupling or phonons, as the bare bands' conductivity masses, averaged over each edge's carriers at 300 K", "program": "The DFT code and BoltzTraP2 26.3.1", "known_error": "We have no test on the edges of a gap that may lie between d levels, whose masses depend strongly on the functional."}, "notes": ["The distance to the next band is the least at one k-point, among the states within 0.1 eV of the edge.", "Spin–orbit coupling on its heavy atoms can change the masses markedly.", "Spin–orbit coupling splits a degenerate valence top, and in our tests on nine cubic crystals made the holes' density-of-states mass 1.8 times lighter.", "Coordinates of k are in the reciprocal axes of the conventional cell.", "The remaining notes are on the crystal's structure and ground state.", "With spin–orbit coupling a gap in r²SCAN+rVV10 is usually too narrow, so it needn't be nearer the real one than the gap without."], "caution": "The crystal's structure or ground state is in some doubt; see the notes after the results.", "structure": {"origin_choice": 2, "cell": {"a": 11.166}, "sites": [["Zn", "8a", 0.125, 0.125, 0.125], ["Rh", "16d", 0.5, 0.5, 0.5], ["Te", "32e", 0.263, 0.263, 0.263]], "relaxed_in": "r²SCAN+rVV10", "starting_structure": "a calculated one from the Open Quantum Materials Database"}, "values": {"electron_mass_mₑ": 0.54, "electron_density_of_states_mass_mₑ": 2.6, "effective_density_of_conduction_states_at_300_K_per_cm3": 1.1e+20, "conduction_bottom_at": "near k = (1, 0.14, 0.14)", "distance_to_the_next_conduction_band_eV": 0.0, "hole_mass_mₑ": 1.9, "hole_density_of_states_mass_mₑ": 4.7, "effective_density_of_valence_states_at_300_K_per_cm3": 2.6e+20, "valence_top_at": "Γ", "distance_to_the_next_valence_band_eV": 0.0}, "ground_state": {"method": "r²SCAN+rVV10", "program": "dft", "energy_above_hull_meV_per_atom": 52, "magnetic_order": "none"}, "notes_on_the_results": {"notes": ["Three bands meet at the valence top, to within 5 meV.", "The remaining notes are on the crystal's structure and ground state.", "In r²SCAN+rVV10, a gap as narrow as this crystal's is often half the real one, or less.", "Spin–orbit coupling takes the ground state's density of states at the Fermi level from 0.00 to 0.22 per eV per atom."]}, "run_times": {"this_property": ["r²SCAN+rVV10 single point with band energies, 2 runs (14 atoms, 4×4×4 k-mesh): 11 s (bands at 1 k-point) and 15 s (bands at 16 k-points) on 4 vCPUs (AMD EPYC).", "r²SCAN+rVV10 single point with band energies, 5 runs (14 atoms, 4×4×4 k-mesh): from 15 s (bands at 239 k-points) to 28 s (bands at 320 k-points) on 16 vCPUs (AMD EPYC), summing to 1.9 min.", "BoltzTraP2, band interpolation and Boltzmann transport (14 atoms, 7 bands, 464 irreducible k-points): 13 s on 4 vCPUs (AMD EPYC).", "Together these used 33 vCPU-minutes."]}}